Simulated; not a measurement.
{"formula": "TmAu2In", "space_group": "Fm-3m", "property": "surface energy and work function", "of": {"face": "(1 0 0)", "termination": "half a plane of Au, with TmIn at 1.72 Å beneath it as cut"}, "method": {"name": "r²SCAN on a slab", "program": "our DFT code", "known_error": "In our r²SCAN tests, work functions were 0.2 eV too low on average and up to 0.7 (37 faces of 16 crystals), and five elements' mean surface energies within 21% of measurement; compounds' are untested."}, "notes": ["The surface stress is rough: in our test on one face of a metal, it went from 0.8 to 1.9 N/m with the mesh and the thickness.", "The cut leaves half of one plane on each side, and a face that ends in a whole plane can have very different values.", "The cut breaks 25.4 Au–Au (3.44 Å), 16.9 Au–In (2.98 Å), 16.9 Tm–Au (2.98 Å) and 8.5 Tm–In (3.44 Å) bonds per nm², for the two new faces together.", "The slab is bare and stoichiometric. A learned potential (PET-OMat) chose its cut and starting positions, from which r²SCAN relaxed it. A reconstruction may have been missed, and no other thickness was tried.", "The values leave out spin–orbit coupling.", "The remaining notes are on the crystal's structure and ground state.", "Tm is calculated as trivalent, with its 4f electrons held in the core, so their moment and levels are left out. Its PAW file is pslibrary's, regenerated with an added f projector that was set by agreement with VASP.", "The ground state's values with spin–orbit coupling are our DFT code's without it, plus the changes that VASP finds in r²SCAN, since our DFT code can't add it with our PAW files that hold 4f electrons in the core."], "values": {"surface_energy_J_per_m2": 1.24, "work_function_eV": 4.31, "tensile_surface_stress_averaged_over_directions_N_per_m": 0.6, "outer_atoms_move_out_from_slab_middle_A": {"Au": -0.25}}, "structure": {"cell": {"a": 6.879}, "sites": [["Tm", "4a", 0, 0, 0], ["Au", "8c", 0.25, 0.25, 0.25], ["In", "4b", 0.5, 0.5, 0.5]], "relaxed_in": "r²SCAN", "starting_structure": "a measured one from the Crystallography Open Database", "slab": {"atoms": 20, "thickness_A": 17.2, "surface_cell": {"a": 4.86, "b": 4.86, "gamma": 90.0}}}, "ground_state": {"method": "r²SCAN", "program": "our DFT code", "energy_above_hull_meV_per_atom": 0, "magnetic_order_without_4f_moments": "none"}, "notes_on_the_results": {"notes": ["Another cut of this face gives 1.28 J/m², as the mean of its two sides."]}, "run_times": {"this_property": ["The learned potential PET-OMat, first guess at the structure, which DFT may not use (4 atoms): 6 s on 4 vCPUs (AMD EPYC).", "The learned potential PET-OMat, screening and relaxations of candidate slabs, 3 runs (at most 112 atoms): from 30 s (1 face) to 1.9 min (8 faces) on 16 vCPUs (AMD EPYC), summing to 3.0 min.", "Our DFT code, r²SCAN relaxation in a fixed cell, 5 runs (cell with vacuum): from 19 s (16 atoms, 64 k-points, 5 steps) to 2.2 min (32 atoms, 40 k-points, 5 steps) on 16 vCPUs (Intel Xeon), summing to 4.8 min.", "Our DFT code, r²SCAN single point, 6 runs: from 20 s (16 atoms, 144 k-points, cell with vacuum) to 1.8 min (32 atoms, 84 k-points, cell with vacuum) on 16 vCPUs (Intel Xeon), summing to 6.4 min.", "Our DFT code, r²SCAN single point, 3 runs (4 atoms): from 55 s (2,448 k-points) to 97 s (2,592 k-points) on 4 vCPUs (Intel Xeon), summing to 3.5 min.", "Together these used 4.0 vCPU-hours.", "These runs were for 5 cuts of its faces together."]}}